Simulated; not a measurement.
{"material": "amorphous SiO₂/largely crystalline HfO₂ with an oxide layer of 50% In and 50% Sn", "family": "dipole layers between amorphous silica and largely crystalline hafnia", "design": {"dopant": "Sn", "codopant": "In", "share": 50}, "added_cations_1e14_per_cm2": {"In": 3.63, "Sn": 3.63}, "method": "Learned potentials made this structure. NEP89 quenched the two films, and PET-MAD relaxed them, and then, with every mass set to 25 u, melted the middle of the stack at 5000 K, held it at 3200 K for 4.5 ps, cooled it to 1400 K in 9 ps and then to 100 K, and relaxed it. r²SCAN at 500 eV (PAW, Γ point, dipole correction) then relaxed it for up to 12 steps, towards 0.12 eV/Å. Atoms tagged 0 stayed where the potentials put them, and those tagged 2 moved as one body. The undoped stacks' and crystalline oxides' values were calculated beforehand in the DFT code, with the same PAW files. A threshold shift is the vacuum step of a blank, which is the same stack with a layer of HfO₂, less this stack's.", "check_against_measurements": "This method missed its check: for six elements, differences between mean shifts were 0.32 V off, where 0.25 was allowed and predicting no change gives 0.44. That supports a large change's direction, and not its size. The other quantities are unchecked. No measured shift was compared for In. No measured shift was compared for Sn.", "limits": "There is no silicon channel, gate metal or fixed charge, and the layer was put at the interface by hand. The potentials have no explicit long-range electrostatics. PET-MAD's energies favour large dipoles more than r²SCAN's do, so it probably exaggerates differences between layers. The slab's free faces can set its gap. The melt's height is fixed by an assumed volume for each oxide, which the added thickness mostly repeats.", "note": "This is one small glass. Its step scatters from glass to glass by 0.6 to 1.2 V, depending on the layer, so only the mean of many is a prediction. A state's shares are as the DFT code divides it among the atoms, and another division would give other shares.", "zero_of_the_shifts": "The blank only adds HfO₂ to HfO₂, which should shift nothing, yet its vacuum step lies 0.26 ± 0.05 V from that of the stack with no layer, for an unknown cause. So the zero of these shifts is unsure by about that much, and those from the blank were mostly more negative than the measured ones. This layer's mean shift is negative from the blank and positive from the stack with no layer, so the calculation doesn't show which way it moves a threshold.", "threshold_shift_of_all_cells_V": {"mean": -0.106, "standard_error": 0.069, "cells": 125, "mean_from_the_stack_with_no_layer": 0.149}, "r2SCAN": {"vacuum_step_hafnia_less_silica_eV": -1.807, "slab_gap_eV": 2.853, "highest_filled_state_shares": {"O": 0.95, "Si": 0.0, "Hf": 0.04, "Sn": 0.0, "In": 0.0}, "lowest_empty_state_shares": {"O": 0.57, "Si": 0.02, "Hf": 0.06, "Sn": 0.14, "In": 0.22}, "threshold_shift_V": -0.051, "largest_force_left_eV_per_angstrom": 2.125, "dopants": {"In": {"effective_coordination_number": 4.87, "oxygen_bond_angstrom": 2.144, "share_of_its_oxygens_on_Si": 0.24, "share_of_its_oxygens_on_Hf": 0.65}, "Sn": {"effective_coordination_number": 5.06, "oxygen_bond_angstrom": 2.029, "share_of_its_oxygens_on_Si": 0.47, "share_of_its_oxygens_on_Hf": 0.53}}, "Si_O_Si_bridges": 40, "oxygens_on_one_Si": 17, "O_O_bonds": 0}, "structure_from_the_learned_potentials": {"cell_angstrom": [10.5, 10.5, 29.0], "elements": "O O Si O Si O O O O O Si Si O O O O O O O Si O O Si O O O O O Si O O O O Si O Si O Si O O Si O O O Si O O O Si O Si Si Si Si Si O O O O O O O O O Si Si Si Si O Si O Si Hf O O O Hf Hf O O O O O O Hf Hf O O O O O O O O O O O O O O O Hf Hf O O Hf Hf O O Hf Hf O O O Hf O O Hf Hf Hf O Hf O O O O O Hf O O Hf Hf O Hf O O O O Hf Hf O O Hf Hf O O Sn O O In O O Sn In In O In O O O O Sn O Sn O O", "tags": "0001001101111000001110110011010100000101011001001011111111001111100000001122122121212221211112212222221121111222212211221121211222112111121211121111111111111111111111", "positions_angstrom": [[3.497, 2.172, 6.291], [4.709, 10.22, 8.618], [0.591, 2.062, 8.653], [7.499, 2.584, 9.376], [2.102, 1.363, 6.301], [1.678, 7.81, 5.193], [0.627, 1.989, 10.26], [3.204, 4.182, 11.592], [9.574, 1.588, 8.309], [6.979, 9.415, 11.908], [6.952, 4.037, 9.78], [9.423, 5.213, 11.492], [5.655, 3.934, 10.73], [1.025, 2.388, 5.635], [9.637, 4.157, 6.384], [4.038, 8.484, 5.845], [7.383, 0.137, 8.26], [5.687, 0.768, 6.451], [4.26, 8.776, 10.726], [4.668, 4.926, 11.545], [0.136, 4.104, 11.663], [10.448, 8.305, 8.926], [4.708, 1.013, 9.644], [8.109, 4.69, 10.705], [1.365, 6.654, 7.573], [8.922, 6.267, 8.004], [8.117, 8.101, 9.925], [2.263, 7.601, 9.829], [2.509, 8.99, 5.951], [9.586, 8.939, 12.004], [2.26, 10.498, 5.426], [3.358, 0.774, 10.514], [4.19, 7.248, 8.221], [8.236, 1.189, 9.128], [9.948, 6.637, 5.658], [6.011, 10.142, 7.592], [7.526, 5.428, 5.964], [3.879, 7.478, 9.83], [5.747, 3.474, 6.365], [2.454, 8.597, 17.357], [4.978, 2.168, 6.905], [9.997, 6.329, 10.485], [9.169, 2.071, 12.347], [4.911, 2.234, 8.548], [9.001, 5.64, 6.512], [2.256, 6.254, 18.439], [5.216, 6.1, 6.325], [1.629, 1.094, 7.849], [0.084, 2.458, 11.706], [0.963, 3.523, 8.012], [0.758, 6.917, 18.098], [9.322, 7.203, 9.292], [6.064, 0.201, 12.267], [3.45, 9.961, 11.522], [8.125, 4.068, 16.193], [4.484, 6.227, 10.611], [5.164, 5.254, 13.023], [1.245, 1.992, 12.769], [6.573, 4.87, 8.418], [2.074, 9.091, 7.503], [8.597, 5.699, 16.01], [5.873, 1.004, 10.82], [8.65, 0.263, 10.393], [2.001, 9.597, 12.046], [8.356, 9.292, 11.04], [6.244, 4.941, 6.811], [4.938, 7.596, 6.853], [1.471, 7.997, 8.499], [6.199, 8.6, 7.125], [1.042, 6.544, 5.974], [1.518, 5.007, 5.691], [0.704, 3.779, 6.41], [9.861, 4.259, 19.613], [4.646, 0.094, 20.147], [6.34, 6.583, 21.992], [9.84, 4.06, 21.802], [8.194, 1.476, 18.31], [8.09, 5.468, 22.284], [8.086, 9.347, 23.738], [8.131, 0.126, 20.095], [6.34, 4.059, 21.8], [6.251, 2.68, 19.018], [2.84, 6.582, 21.994], [0.981, 8.005, 19.536], [4.589, 5.468, 22.284], [1.088, 0.22, 22.27], [8.093, 6.908, 23.804], [7.015, 8.322, 16.725], [9.839, 1.339, 21.984], [0.652, 7.41, 14.084], [8.088, 5.106, 20.179], [1.724, 1.748, 16.614], [4.583, 5.233, 20.1], [4.587, 9.348, 23.742], [4.59, 6.907, 23.807], [0.972, 3.666, 18.177], [6.337, 9.311, 21.788], [4.588, 4.094, 23.753], [9.84, 6.585, 21.982], [4.588, 1.652, 23.799], [9.84, 9.314, 21.786], [6.34, 8.057, 23.375], [0.514, 9.321, 13.316], [2.813, 0.227, 18.367], [2.84, 9.308, 21.788], [2.04, 3.763, 16.424], [1.089, 1.575, 18.632], [6.422, 0.223, 18.249], [10.098, 8.143, 17.579], [1.089, 5.468, 22.283], [9.84, 8.056, 23.369], [1.09, 4.094, 23.755], [1.089, 1.651, 23.801], [1.208, 4.495, 14.527], [2.84, 8.057, 23.375], [2.839, 1.335, 21.983], [9.776, 2.279, 19.483], [2.958, 10.407, 16.33], [9.84, 2.801, 23.382], [6.339, 2.801, 23.38], [6.763, 0.892, 13.594], [4.566, 1.543, 18.65], [8.088, 4.094, 23.756], [8.455, 3.56, 17.721], [2.838, 4.058, 21.799], [6.544, 5.97, 17.977], [2.902, 2.459, 19.432], [4.588, 0.219, 22.268], [1.085, 6.907, 23.804], [6.339, 1.335, 21.986], [9.855, 9.336, 19.494], [2.781, 4.546, 19.416], [8.089, 1.652, 23.803], [2.781, 9.037, 19.473], [1.064, 0.023, 20.112], [4.024, 6.38, 15.726], [1.046, 5.056, 20.299], [1.088, 9.347, 23.741], [8.618, 1.55, 14.216], [8.089, 0.222, 22.269], [3.617, 4.064, 17.502], [8.056, 8.16, 19.384], [6.384, 9.331, 19.698], [2.839, 2.801, 23.378], [6.592, 3.873, 15.819], [4.528, 10.345, 12.716], [10.156, 5.766, 14.653], [9.073, 5.689, 13.001], [2.004, 9.526, 14.833], [2.283, 7.515, 15.496], [9.884, 0.126, 14.3], [4.605, 9.227, 15.919], [8.308, 7.068, 17.646], [5.011, 4.704, 14.959], [5.093, 7.464, 17.127], [4.719, 8.248, 19.073], [6.28, 10.383, 16.068], [3.439, 3.32, 14.79], [9.901, 5.972, 18.497], [7.875, 1.169, 16.243], [9.124, 3.383, 15.096], [2.33, 3.542, 13.168], [9.901, 0.296, 18.069], [6.34, 4.597, 19.471], [0.909, 6.123, 16.431], [4.55, 1.216, 16.681]]}, "structure_after_r2SCAN": {"cell_angstrom": [10.5, 10.5, 29.0], "elements": "O O Si O Si O O O O O Si Si O O O O O O O Si O O Si O O O O O Si O O O O Si O Si O Si O O Si O O O Si O O O Si O Si Si Si Si Si O O O O O O O O O Si Si Si Si O Si O Si Hf O O O Hf Hf O O O O O O Hf Hf O O O O O O O O O O O O O O O Hf Hf O O Hf Hf O O Hf Hf O O O Hf O O Hf Hf Hf O Hf O O O O O Hf O O Hf Hf O Hf O O O O Hf Hf O O Hf Hf O O Sn O O In O O Sn In In O In O O O O Sn O Sn O O", "tags": "0001001101111000001110110011010100000101011001001011111111001111100000001122122121212221211112212222221121111222212211221121211222112111121211121111111111111111111111", "positions_angstrom": [[3.497, 2.172, 6.291], [4.709, 10.22, 8.618], [0.591, 2.062, 8.653], [7.481, 2.571, 9.364], [2.102, 1.363, 6.301], [1.678, 7.81, 5.193], [0.654, 1.968, 10.25], [3.046, 3.945, 10.995], [9.574, 1.588, 8.309], [6.894, 9.383, 11.852], [6.963, 4.029, 9.757], [9.424, 5.233, 11.41], [5.704, 3.93, 10.77], [1.025, 2.388, 5.635], [9.637, 4.157, 6.384], [4.038, 8.484, 5.845], [7.383, 0.137, 8.26], [5.687, 0.768, 6.451], [4.212, 8.776, 10.72], [4.425, 4.761, 11.289], [0.16, 4.18, 11.522], [10.448, 8.305, 8.926], [4.693, 1.019, 9.623], [8.13, 4.708, 10.616], [1.365, 6.654, 7.573], [8.922, 6.267, 8.004], [8.062, 8.127, 9.844], [2.246, 7.553, 9.825], [2.509, 8.99, 5.951], [9.487, 8.88, 11.964], [2.26, 10.498, 5.426], [3.336, 0.797, 10.47], [4.19, 7.248, 8.221], [8.236, 1.189, 9.128], [9.948, 6.637, 5.658], [6.011, 10.142, 7.592], [7.526, 5.428, 5.964], [3.858, 7.477, 9.818], [5.747, 3.474, 6.365], [2.537, 8.595, 17.094], [4.978, 2.168, 6.905], [9.972, 6.406, 10.472], [9.224, 2.18, 12.268], [4.911, 2.234, 8.548], [9.001, 5.64, 6.512], [2.235, 6.289, 18.175], [5.216, 6.1, 6.325], [1.629, 1.094, 7.849], [0.166, 2.554, 11.669], [0.963, 3.523, 8.012], [0.729, 6.949, 17.852], [9.297, 7.234, 9.262], [6.016, 0.191, 12.218], [3.399, 9.986, 11.47], [8.152, 4.147, 15.968], [4.477, 6.225, 10.62], [4.256, 4.748, 12.973], [1.31, 2.161, 12.755], [6.573, 4.87, 8.418], [2.074, 9.091, 7.503], [8.584, 5.771, 15.797], [5.848, 1.026, 10.803], [8.605, 0.273, 10.415], [1.918, 9.642, 11.911], [8.281, 9.28, 10.997], [6.244, 4.941, 6.811], [4.938, 7.596, 6.853], [1.471, 7.997, 8.499], [6.199, 8.6, 7.125], [1.042, 6.544, 5.974], [1.518, 5.007, 5.691], [0.704, 3.779, 6.41], [9.842, 4.3, 19.364], [4.62, 0.101, 19.893], [6.318, 6.615, 21.729], [9.818, 4.092, 21.54], [8.149, 1.528, 18.099], [8.068, 5.5, 22.022], [8.064, 9.379, 23.475], [8.096, 0.165, 19.851], [6.318, 4.09, 21.538], [6.194, 2.73, 18.763], [2.818, 6.614, 21.731], [0.983, 8.053, 19.263], [4.567, 5.5, 22.021], [1.066, 0.252, 22.007], [8.071, 6.94, 23.542], [7.017, 8.395, 16.517], [9.817, 1.371, 21.721], [0.637, 7.398, 13.871], [8.065, 5.159, 19.925], [1.615, 1.671, 16.381], [4.554, 5.242, 19.809], [4.565, 9.38, 23.479], [4.568, 6.939, 23.544], [0.956, 3.679, 17.903], [6.315, 9.343, 21.526], [4.566, 4.126, 23.49], [9.818, 6.617, 21.72], [4.565, 1.684, 23.536], [9.818, 9.346, 21.524], [6.318, 8.089, 23.112], [0.457, 9.331, 13.189], [2.8, 0.242, 18.109], [2.818, 9.34, 21.525], [1.912, 3.647, 16.092], [1.04, 1.574, 18.383], [6.399, 0.263, 18.004], [10.084, 8.18, 17.324], [1.066, 5.5, 22.02], [9.818, 8.088, 23.106], [1.068, 4.126, 23.492], [1.067, 1.683, 23.538], [1.381, 4.616, 14.271], [2.818, 8.089, 23.112], [2.817, 1.367, 21.72], [9.742, 2.327, 19.226], [2.965, 10.412, 16.067], [9.818, 2.833, 23.119], [6.317, 2.833, 23.118], [6.77, 0.905, 13.501], [4.54, 1.552, 18.394], [8.066, 4.126, 23.494], [8.345, 3.653, 17.52], [2.816, 4.09, 21.536], [6.51, 5.979, 17.688], [2.897, 2.517, 19.119], [4.566, 0.251, 22.006], [1.063, 6.939, 23.542], [6.317, 1.367, 21.723], [9.842, 9.362, 19.242], [2.739, 4.58, 19.12], [8.067, 1.684, 23.54], [2.796, 9.057, 19.2], [1.041, 0.064, 19.86], [4.067, 6.41, 15.433], [1.041, 5.072, 20.034], [1.066, 9.379, 23.478], [8.656, 1.64, 14.085], [8.067, 0.254, 22.006], [3.605, 4.067, 17.084], [8.044, 8.19, 19.143], [6.369, 9.371, 19.437], [2.817, 2.833, 23.116], [6.723, 3.872, 15.311], [4.47, 10.376, 12.675], [10.198, 5.727, 14.467], [9.008, 5.65, 12.916], [1.97, 9.496, 14.642], [2.281, 7.465, 15.261], [9.846, 0.174, 14.181], [4.628, 9.273, 15.631], [8.285, 7.11, 17.396], [4.809, 4.465, 15.166], [5.09, 7.533, 16.83], [4.725, 8.263, 18.816], [6.293, 10.439, 15.808], [3.341, 3.024, 14.659], [9.877, 6.025, 18.276], [7.869, 1.269, 16.072], [9.332, 3.47, 15.026], [2.582, 3.661, 12.916], [9.858, 0.319, 17.838], [6.331, 4.645, 19.21], [0.864, 6.147, 16.214], [4.552, 1.255, 16.441]]}, "run_times": ["melt and quench of 2 cells with the learned potential PET-MAD, 64 runs (166 atoms): 2,500 to 6,075 s each on 4 vCPUs (AMD EPYC, Intel Xeon).", "r²SCAN relaxation, 127 runs (166 atoms): 131 to 1,155 s each on 16 vCPUs (AMD EPYC, Intel Xeon).", "HSE06 single point, 4 runs (166 atoms): 437 to 1,219 s each on 16 vCPUs (AMD EPYC, Intel Xeon)."]}